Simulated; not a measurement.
{"series": "recombinative desorption, as the cover of the other sites changes (reaction: Cl* + H* → HCl(g); crystal: Si₀.₅Ge₀.₅; face: (001)-2×1; strain: that of growth on Si; at the two atoms of one dimer (Ge–Cl and Ge–H))", "what_changes": "the cover of the other sites", "about": "These values are gathered from the members' own records, and the series may have further members that aren't given here. A pair of members is compared in the methods that have both. The methods disagree on it if two put it in opposite orders, each by more than any stated margin, and it's otherwise too close to tell if one is within that margin. Signs are counted likewise. A percentage is null where the mean size is within the margin. Agreement between methods doesn't show that they're right.", "quantities": [{"quantity": "the barrier from the lowest earlier minimum on the surface to the saddle, in eV", "methods_and_checks": [{"for": ["H"], "about": "Plane-wave PAW DFT on slabs in the DFT code, with no zero-point terms. A learned potential proposed the structures, r²SCAN+rVV10 converged them, and any other method is a single point on those. This sort of step missed our check against measurements. Against 6 measured barriers to the desorption of H₂ from Si, Ge and diamond, and of HCl and HBr from Ge, with zero-point terms added and the lowest of our mechanisms for each, r²SCAN+rVV10 was off by 0.33 eV on average (15% of their mean size), and too high in 4. On the same structures the error was 0.34 eV (15%) in HSE06-D3(BJ), 0.43 eV (19%) in rev-vdW-DF2, 0.49 eV (21%) in RPBE. Of 8 differences over 0.3 eV between those cases, r²SCAN+rVV10 had the right sign in 8, and was off by 0.63 eV (39%) on average. Most of the references rest on desorption peaks with an assumed prefactor, and are uncertain by about 15%. The largest misses, on diamond, are each for one mechanism. RPBE has no dispersion term, so can put a state that dispersion binds, as it does a large adsorbed molecule, far too high. The methods' agreement is therefore also counted without it. A value “on a cluster” is a hybrid's on the slab, corrected to the named method on a cluster that is cut from it, and so isn't independent of that hybrid's."}, {"for": ["none"], "about": "Plane-wave PAW DFT on slabs in the DFT code, with no zero-point terms. A learned potential proposed the structures, r²SCAN+rVV10 converged them, and any other method is a single point on those. This sort of step missed our check against measurements. Against 6 measured barriers to the desorption of H₂ from Si, Ge and diamond, and of HCl and HBr from Ge, with zero-point terms added and the lowest of our mechanisms for each, r²SCAN+rVV10 was off by 0.33 eV on average (15% of their mean size), and too high in 4. On the same structures the error was 0.34 eV (15%) in HSE06-D3(BJ), 0.43 eV (19%) in rev-vdW-DF2, 0.49 eV (21%) in RPBE. Of 8 differences over 0.3 eV between those cases, r²SCAN+rVV10 had the right sign in 8, and was off by 0.63 eV (39%) on average. Most of the references rest on desorption peaks with an assumed prefactor, and are uncertain by about 15%. The largest misses, on diamond, are each for one mechanism. RPBE has no dispersion term, so can put a state that dispersion binds, as it does a large adsorbed molecule, far too high. The methods' agreement is therefore also counted without it."}], "members": [{"member": "H", "r²SCAN+rVV10": 1.82, "HSE06-D3(BJ)": 1.82, "rev-vdW-DF2": 1.53, "RPBE": 1.55, "ωB97M-V on a cluster": 1.99}, {"member": "none", "note": "Its own record lists a doubt.", "r²SCAN+rVV10": 1.71, "HSE06-D3(BJ)": 1.71, "rev-vdW-DF2": 1.49, "RPBE": 1.53}], "agreement": {"margin": 0.03, "all methods but RPBE and ωB97M-V on a cluster": {"on_each_member's_sign": {"agree": 2, "disagree": 0}, "on_each_pair's_order": {"agree": 1, "disagree": 0}}, "all methods": {"on_each_member's_sign": {"agree": 2, "disagree": 0}, "on_each_pair's_order": {"agree": 0, "disagree": 0, "too_close_to_tell": 1}}, "HSE06-D3(BJ) against r²SCAN+rVV10": {"on_each_member's_sign": {"agree": 2, "disagree": 0}, "on_each_pair's_order": {"agree": 1, "disagree": 0}, "mean_difference": 0.0, "mean_absolute_difference_as_percent_of_the_mean_size": 0.0, "mean_absolute_difference_in_changes_between_members_as_percent_of_their_mean_size": 0.0}, "rev-vdW-DF2 against r²SCAN+rVV10": {"on_each_member's_sign": {"agree": 2, "disagree": 0}, "on_each_pair's_order": {"agree": 1, "disagree": 0}, "mean_difference": -0.255, "mean_absolute_difference_as_percent_of_the_mean_size": 14.4, "mean_absolute_difference_in_changes_between_members_as_percent_of_their_mean_size": 63.6}, "RPBE against r²SCAN+rVV10": {"on_each_member's_sign": {"agree": 2, "disagree": 0}, "on_each_pair's_order": {"agree": 0, "disagree": 0, "too_close_to_tell": 1}, "mean_difference": -0.225, "mean_absolute_difference_as_percent_of_the_mean_size": 12.7, "mean_absolute_difference_in_changes_between_members_as_percent_of_their_mean_size": 81.8}}}, {"quantity": "the largest rise on the whole way from the reactants to the products, any desorption included, in eV", "methods_and_checks": [{"for": ["H"], "about": "Plane-wave PAW DFT on slabs in the DFT code, with no zero-point terms. A learned potential proposed the structures, r²SCAN+rVV10 converged them, and any other method is a single point on those. This sort of step missed our check against measurements. Against 6 measured barriers to the desorption of H₂ from Si, Ge and diamond, and of HCl and HBr from Ge, with zero-point terms added and the lowest of our mechanisms for each, r²SCAN+rVV10 was off by 0.33 eV on average (15% of their mean size), and too high in 4. On the same structures the error was 0.34 eV (15%) in HSE06-D3(BJ), 0.43 eV (19%) in rev-vdW-DF2, 0.49 eV (21%) in RPBE. Of 8 differences over 0.3 eV between those cases, r²SCAN+rVV10 had the right sign in 8, and was off by 0.63 eV (39%) on average. Most of the references rest on desorption peaks with an assumed prefactor, and are uncertain by about 15%. The largest misses, on diamond, are each for one mechanism. RPBE has no dispersion term, so can put a state that dispersion binds, as it does a large adsorbed molecule, far too high. The methods' agreement is therefore also counted without it. A value “on a cluster” is a hybrid's on the slab, corrected to the named method on a cluster that is cut from it, and so isn't independent of that hybrid's."}, {"for": ["none"], "about": "Plane-wave PAW DFT on slabs in the DFT code, with no zero-point terms. A learned potential proposed the structures, r²SCAN+rVV10 converged them, and any other method is a single point on those. This sort of step missed our check against measurements. Against 6 measured barriers to the desorption of H₂ from Si, Ge and diamond, and of HCl and HBr from Ge, with zero-point terms added and the lowest of our mechanisms for each, r²SCAN+rVV10 was off by 0.33 eV on average (15% of their mean size), and too high in 4. On the same structures the error was 0.34 eV (15%) in HSE06-D3(BJ), 0.43 eV (19%) in rev-vdW-DF2, 0.49 eV (21%) in RPBE. Of 8 differences over 0.3 eV between those cases, r²SCAN+rVV10 had the right sign in 8, and was off by 0.63 eV (39%) on average. Most of the references rest on desorption peaks with an assumed prefactor, and are uncertain by about 15%. The largest misses, on diamond, are each for one mechanism. RPBE has no dispersion term, so can put a state that dispersion binds, as it does a large adsorbed molecule, far too high. The methods' agreement is therefore also counted without it."}], "members": [{"member": "H", "r²SCAN+rVV10": 2.11, "HSE06-D3(BJ)": 2.08, "rev-vdW-DF2": 1.72, "RPBE": 1.55, "ωB97M-V on a cluster": 2.15}, {"member": "none", "note": "Its own record lists a doubt.", "r²SCAN+rVV10": 1.87, "HSE06-D3(BJ)": 1.82, "rev-vdW-DF2": 1.52, "RPBE": 1.53}], "agreement": {"margin": 0.03, "all methods but RPBE and ωB97M-V on a cluster": {"on_each_member's_sign": {"agree": 2, "disagree": 0}, "on_each_pair's_order": {"agree": 1, "disagree": 0}}, "all methods": {"on_each_member's_sign": {"agree": 2, "disagree": 0}, "on_each_pair's_order": {"agree": 0, "disagree": 0, "too_close_to_tell": 1}}, "HSE06-D3(BJ) against r²SCAN+rVV10": {"on_each_member's_sign": {"agree": 2, "disagree": 0}, "on_each_pair's_order": {"agree": 1, "disagree": 0}, "mean_difference": -0.04, "mean_absolute_difference_as_percent_of_the_mean_size": 2.0, "mean_absolute_difference_in_changes_between_members_as_percent_of_their_mean_size": 8.3}, "rev-vdW-DF2 against r²SCAN+rVV10": {"on_each_member's_sign": {"agree": 2, "disagree": 0}, "on_each_pair's_order": {"agree": 1, "disagree": 0}, "mean_difference": -0.37, "mean_absolute_difference_as_percent_of_the_mean_size": 18.6, "mean_absolute_difference_in_changes_between_members_as_percent_of_their_mean_size": 16.7}, "RPBE against r²SCAN+rVV10": {"on_each_member's_sign": {"agree": 2, "disagree": 0}, "on_each_pair's_order": {"agree": 0, "disagree": 0, "too_close_to_tell": 1}, "mean_difference": -0.45, "mean_absolute_difference_as_percent_of_the_mean_size": 22.6, "mean_absolute_difference_in_changes_between_members_as_percent_of_their_mean_size": 91.7}}}, {"quantity": "the reaction energy, in eV", "methods_and_checks": [{"for": ["H"], "about": "Plane-wave PAW DFT on slabs in the DFT code, with no zero-point terms. A learned potential proposed the structures, r²SCAN+rVV10 converged them, and any other method is a single point on those. This sort of step missed our check against measurements. Against 6 measured barriers to the desorption of H₂ from Si, Ge and diamond, and of HCl and HBr from Ge, with zero-point terms added and the lowest of our mechanisms for each, r²SCAN+rVV10 was off by 0.33 eV on average (15% of their mean size), and too high in 4. On the same structures the error was 0.34 eV (15%) in HSE06-D3(BJ), 0.43 eV (19%) in rev-vdW-DF2, 0.49 eV (21%) in RPBE. Of 8 differences over 0.3 eV between those cases, r²SCAN+rVV10 had the right sign in 8, and was off by 0.63 eV (39%) on average. Most of the references rest on desorption peaks with an assumed prefactor, and are uncertain by about 15%. The largest misses, on diamond, are each for one mechanism. RPBE has no dispersion term, so can put a state that dispersion binds, as it does a large adsorbed molecule, far too high. The methods' agreement is therefore also counted without it. A value “on a cluster” is a hybrid's on the slab, corrected to the named method on a cluster that is cut from it, and so isn't independent of that hybrid's."}, {"for": ["none"], "about": "Plane-wave PAW DFT on slabs in the DFT code, with no zero-point terms. A learned potential proposed the structures, r²SCAN+rVV10 converged them, and any other method is a single point on those. This sort of step missed our check against measurements. Against 6 measured barriers to the desorption of H₂ from Si, Ge and diamond, and of HCl and HBr from Ge, with zero-point terms added and the lowest of our mechanisms for each, r²SCAN+rVV10 was off by 0.33 eV on average (15% of their mean size), and too high in 4. On the same structures the error was 0.34 eV (15%) in HSE06-D3(BJ), 0.43 eV (19%) in rev-vdW-DF2, 0.49 eV (21%) in RPBE. Of 8 differences over 0.3 eV between those cases, r²SCAN+rVV10 had the right sign in 8, and was off by 0.63 eV (39%) on average. Most of the references rest on desorption peaks with an assumed prefactor, and are uncertain by about 15%. The largest misses, on diamond, are each for one mechanism. RPBE has no dispersion term, so can put a state that dispersion binds, as it does a large adsorbed molecule, far too high. The methods' agreement is therefore also counted without it."}], "members": [{"member": "H", "r²SCAN+rVV10": 2.11, "HSE06-D3(BJ)": 2.08, "rev-vdW-DF2": 1.72, "RPBE": 1.41, "ωB97M-V on a cluster": 2.15}, {"member": "none", "note": "Its own record lists a doubt.", "r²SCAN+rVV10": 1.87, "HSE06-D3(BJ)": 1.82, "rev-vdW-DF2": 1.52, "RPBE": 1.21}], "agreement": {"margin": 0.03, "all methods but RPBE and ωB97M-V on a cluster": {"on_each_member's_sign": {"agree": 2, "disagree": 0}, "on_each_pair's_order": {"agree": 1, "disagree": 0}}, "all methods": {"on_each_member's_sign": {"agree": 2, "disagree": 0}, "on_each_pair's_order": {"agree": 1, "disagree": 0}}, "HSE06-D3(BJ) against r²SCAN+rVV10": {"on_each_member's_sign": {"agree": 2, "disagree": 0}, "on_each_pair's_order": {"agree": 1, "disagree": 0}, "mean_difference": -0.04, "mean_absolute_difference_as_percent_of_the_mean_size": 2.0, "mean_absolute_difference_in_changes_between_members_as_percent_of_their_mean_size": 8.3}, "rev-vdW-DF2 against r²SCAN+rVV10": {"on_each_member's_sign": {"agree": 2, "disagree": 0}, "on_each_pair's_order": {"agree": 1, "disagree": 0}, "mean_difference": -0.37, "mean_absolute_difference_as_percent_of_the_mean_size": 18.6, "mean_absolute_difference_in_changes_between_members_as_percent_of_their_mean_size": 16.7}, "RPBE against r²SCAN+rVV10": {"on_each_member's_sign": {"agree": 2, "disagree": 0}, "on_each_pair's_order": {"agree": 1, "disagree": 0}, "mean_difference": -0.68, "mean_absolute_difference_as_percent_of_the_mean_size": 34.2, "mean_absolute_difference_in_changes_between_members_as_percent_of_their_mean_size": 16.7}}}]}